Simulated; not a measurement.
{"formula": "FeTi2O2(PO4)2", "space_group": "P2_1/c", "property": "band gap and magnetic moments under pressure", "method": {"name": "r²SCAN+U (U = 2.5 eV on Fe and 1.4 eV on Ti), from cells of slightly less and more volume with the shape and atoms relaxed, at 0 K", "program": "dft", "known_error": "In our tests of r²SCAN on nine mostly stiff crystals without moments, the gap's dE/d ln V was on average 1.0 eV from the measured one and its dE/dP 7 meV per GPa, though a soft crystal's error per GPa can be many times that, and those tests say nothing of a magnet's slopes."}, "notes": ["The remaining notes are on the crystal's structure and ground state.", "In our tests on oxides, the gap in r²SCAN with a U missed measured ones by 0.5 eV on average, and was about as often too wide as too narrow.", "r²SCAN+U can choose the wrong magnetic order, or give one to a crystal that really has none."], "caution": "The crystal's structure or ground state is in some doubt; see the notes after the results.", "values": {"gap_slope_with_pressure_meV_per_GPa": null, "gap_slope_with_log_volume_eV": null, "least_direct_gap_slope_with_log_volume_eV": null, "log_moment_slope_with_log_volume": null, "hydrostatic_bulk_modulus_GPa": null}, "structure": {"cell": {"a": 7.379, "b": 7.393, "c": 7.354, "beta": 119.22}, "sites": [["Fe", "2a", 0, 0, 0], ["Ti", "4e", 0.2668, 0.2239, 0.7911], ["P", "4e", 0.2475, 0.623, 0.9981], ["O", "4e", 0.0583, 0.7495, 0.9068], ["O", "4e", 0.2277, 0.0036, 0.3226], ["O", "4e", 0.2348, 0.1629, 1.0031], ["O", "4e", 0.2562, 0.5106, 0.1769], ["O", "4e", 0.441, 0.7409, 0.0778]], "relaxed_in": "r²SCAN+U (U = 2.5 eV on Fe and 1.4 eV on Ti)", "starting_structure": "a calculated one from the Materials Project"}, "ground_state": {"method": "r²SCAN+U", "program": "dft", "energy_above_hull_meV_per_atom": 0, "band_gap_eV": 1.99, "magnetic_order": "ferromagnetic", "kind_of_order_is_decided_in_this_method": false}, "notes_on_the_results": {"notes": ["Under pressure the cell's shape doesn't follow smoothly, so the numbers that follow may be far off, and don't count as results. With 2% less and more volume (steps of 0.02 in ln V), and the shape and atoms relaxed, in the same magnetic order, the pressure changes by +1.90 and −1.58 GPa, which is a bulk modulus of 87.1 GPa. Each 1% of volume changes a by 0.15%, b by 0.46% and c by 0.55%, and the angles too. The r²SCAN+U gap changes by −14 meV when squeezed and by −25 meV when stretched. Those make no single slope. The squeezed side alone gives a dE/d ln V of 0.72 eV and the stretched side −1.25, and neither counts as a result. The least direct gap changes by −27 meV when squeezed and by −11 meV when stretched. Those make no single slope. The squeezed side alone gives a dE/d ln V of 1.34 eV and the stretched side −0.53, and neither counts as a result. The integral of the spin density's size, which is 0.27 μB per atom, changes by +0.03% when squeezed and by −0.11% when stretched, so d ln m/d ln V is −0.04. The net moment doesn't change.", "The remaining notes are on the crystal's structure and ground state.", "The magnetic order is undecided, since the lowest states are too close to rank with confidence."]}, "run_times": {"this_property": ["r²SCAN+U relaxation in a fixed cell, 9 runs (30 atoms, 5×5×5 k-mesh, spin-polarised): from 41 s (2 steps) to 2.8 min (7 steps) on 16 vCPUs (AMD EPYC), summing to 16 min.", "r²SCAN+U single point with band energies, 3 runs (30 atoms, 5×5×5 k-mesh, spin-polarised): from 29 s (bands at 56 k-points) to 47 s (bands at 55 k-points) on 16 vCPUs (AMD EPYC), summing to 2.0 min.", "Together these used 4.9 vCPU-hours."]}}